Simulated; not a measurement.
{"formula": "SrCaAl", "space_group": "Pnma", "property": "a calculation that gave no result", "of": {"calculation": "magnetocrystalline anisotropy", "settings": {"functional": "r2SCAN", "self-consistent": false}}, "method": {"name": "magnetocrystalline anisotropy, for the crystal as relaxed in r²SCAN", "program": "dft"}, "caution": "The crystal's structure or ground state is in some doubt; see the notes after the results.", "structure": {"cell": {"a": 8.024, "b": 5.243, "c": 9.971}, "sites": [["Sr", "4c", 0.0281, 0.25, 0.186], ["Ca", "4c", 0.154, 0.25, 0.5655], ["Al", "4c", 0.2553, 0.25, 0.8829]], "relaxed_in": "r²SCAN", "starting_structure": "a calculated one from the Alexandria database"}, "ground_state": {"method": "r²SCAN", "program": "dft", "energy_above_hull_meV_per_atom": 48, "magnetic_order": "antiferromagnetic"}, "notes_on_the_results": {"notes": ["The anisotropy is not settled, since the spins' response to spin–orbit coupling could not be solved.", "The remaining notes are on the crystal's structure and ground state.", "DFT often gives a metal weak moments that the real one lacks, so this one's may not be real."]}, "run_times": {"this_calculation": ["r²SCAN single point with force-theorem magnetic anisotropy, stopped by an error (12 atoms, 108 k-points, spin-polarised): 4.0 min on 16 vCPUs (Intel Xeon)."]}}